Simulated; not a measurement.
{"formula": "NaYO2", "space_group": "C2/c", "property": "Seebeck coefficient against doping and temperature", "of": {"carriers": "electrons"}, "method": {"name": "Boltzmann equation at a constant relaxation time, on r²SCAN's bands with spin–orbit coupling", "program": "The DFT code and BoltzTraP2 26.3.1", "known_error": "In our only tests with gaps over 1 eV in r²SCAN, on three oxides and TiCoSb, whose gaps reach 2.2 eV, it fell short of all 14 measured coefficients, typically by a third."}, "notes": ["BoltzTraP2 interpolated the bands from 287 k-points that symmetry leaves distinct, and misses further points near the edges by about 2 meV.", "Each mass is that of one parabolic band with as many electrons and the same conductivity or Seebeck coefficient.", "The values without an axis are for grains of all orientations side by side. In so low a symmetry the axes are the conductivity's principal ones, which are found anew at each doping and temperature.", "While one sign of carrier conducts, the coefficient depends on how the relaxation time changes with energy, and not on its length. The second set of values has scattering in proportion to the density of states, which in doped crystals missed measurements by more, nearly always falling short, and sometimes had the wrong sign.", "The highest power factor is sought among the dopings of 10¹⁷ to 10²¹ per cm³ that give the coefficient the carriers' own sign, and leave the Fermi level within 0.5 eV of the gap.", "Doping only moves the Fermi level in the static crystal's bands, which is crude at 10²¹ per cm³. Phonon drag and polarons are left out, and whether the crystal can be so doped or so heated isn't calculated.", "The remaining notes are on the crystal's structure and ground state.", "The gap in r²SCAN is typically 20 to 30% too narrow, by our tests."], "structure": {"cell": {"a": 6.62, "b": 13.194, "c": 5.931, "beta": 122.95}, "sites": [["Na", "4e", 0, 0.0557, 0.25], ["Na", "4e", 0, 0.8196, 0.25], ["Y", "4e", 0, 0.3068, 0.25], ["Y", "4e", 0, 0.5673, 0.25], ["O", "8f", 0.2072, 0.4366, 0.2082], ["O", "8f", 0.2294, 0.3119, 0.7096]], "relaxed_in": "r²SCAN", "starting_structure": "a measured one from the Crystallography Open Database"}, "values": {"net_doping_per_cm3": [1e+18, 1e+19, 1e+20, 1e+21], "seebeck_coefficient_microvolt_per_K": {"300 K": [-575, -378, -192, -63], "600 K": [-674, -476, -282, -115], "900 K": [-728, -529, -333, -150]}, "seebeck_coefficient_with_scattering_by_density_of_states_microvolt_per_K": {"300 K": [-512, -316, -139, -38], "600 K": [-611, -414, -223, -74], "900 K": [-668, -470, -275, -103]}, "seebeck_coefficient_by_axis_microvolt_per_K": {"best conducting": {"300 K": [-570, -373, -187, -63], "600 K": [-669, -472, -278, -115], "900 K": [-725, -527, -331, -152]}, "second": {"300 K": [-577, -380, -195, -64], "600 K": [-677, -479, -285, -116], "900 K": [-729, -531, -334, -150]}, "third": {"300 K": [-578, -381, -196, -63], "600 K": [-676, -478, -284, -114], "900 K": [-728, -530, -333, -148]}}, "conductivity_over_relaxation_time_1e18_per_ohm_m_s": {"300 K": [0.034, 0.34, 3.4, 32], "600 K": [0.033, 0.33, 3.3, 32], "900 K": [0.032, 0.32, 3.1, 30]}, "conductivity_over_relaxation_time_by_axis_1e18_per_ohm_m_s": {"best conducting": {"300 K": [0.039, 0.38, 3.8, 34], "600 K": [0.036, 0.36, 3.6, 34], "900 K": [0.034, 0.34, 3.4, 32]}, "second": {"300 K": [0.032, 0.32, 3.3, 32], "600 K": [0.032, 0.32, 3.2, 32], "900 K": [0.031, 0.31, 3.1, 30]}, "third": {"300 K": [0.031, 0.31, 3.1, 30], "600 K": [0.031, 0.31, 3.1, 29], "900 K": [0.03, 0.3, 2.9, 28]}}, "fermi_level_above_the_conduction_band_bottom_eV": {"300 K": [-0.1, -0.04, 0.03, 0.18], "600 K": [-0.27, -0.15, -0.02, 0.16], "900 K": [-0.46, -0.28, -0.09, 0.14]}, "conductivity_mass_in_electron_masses": {"300 K": [0.83, 0.83, 0.83, 0.87], "600 K": [0.85, 0.85, 0.86, 0.89], "900 K": [0.89, 0.89, 0.9, 0.94]}, "seebeck_mass_in_electron_masses": {"300 K": [1.9, 1.9, 1.9, 2.2], "600 K": [2.0, 2.0, 2.0, 2.1], "900 K": [2.0, 2.0, 2.0, 2.0]}, "highest_power_factor_over_relaxation_time_1e10_W_per_m_K2_s": {"300 K": 15, "600 K": 42, "900 K": 67}, "doping_at_that_power_factor_per_cm3": {"300 K": 3e+20, "600 K": 8e+20, "900 K": 9e+20}, "seebeck_coefficient_at_that_power_factor_microvolt_per_K": {"300 K": -115, "600 K": -131, "900 K": -156}, "gap_of_these_bands_eV": 5.06}, "ground_state": {"method": "r²SCAN", "program": "dft", "energy_above_hull_meV_per_atom": 0, "magnetic_order": "none"}, "notes_on_the_results": {"notes": ["The bands have a gap of 5.06 eV, against a gap of 5.07 eV without spin–orbit coupling.", "Within 0.3 eV of their bottom, the conduction bands have minima at the zone-boundary point k = (0, 1, 0.5) (one valley, shared by 2 bands), at Γ (one valley, 0.01 eV higher) and at Γ (one valley, 0.06 eV higher). Here k is in the reciprocal axes of the conventional cell. Valleys with a barrier of under 15 meV between them count as one."]}, "run_times": {"this_property": ["r²SCAN+SOC single point with band energies, 3 runs (16 atoms, 45 k-points): from 14 s (bands at 62 k-points) to 34 s (bands at 165 k-points) on 16 vCPUs (AMD EPYC), summing to 67 s.", "BoltzTraP2, band interpolation and Boltzmann transport (16 atoms, 20 bands, 287 irreducible k-points): 7 s on 4 vCPUs (AMD EPYC).", "BoltzTraP2, band interpolation and search for valleys (16 atoms, 20 bands, 287 irreducible k-points): 3 s on 4 vCPUs (AMD EPYC).", "Together these used 19 vCPU-minutes."]}}